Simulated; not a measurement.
{"formula": "MgZnSn2As4", "space_group": "I-4", "property": "doping limits", "method": {"name": "r²SCAN+rVV10 supercells of the charged native defects, at one k-point, corrected for their size, and set against HSE06's band edges", "program": "VASP 6.6.1, with our DFT code for the band edges and the permittivity, and pydefect 0.10.1 for the correction", "known_error": "Where two crystals' limits differed by 0.75 eV or more, the one with the lower value had reached the higher measured carrier density in 26 of 26 p-type pairs, mostly against three oxides, and 36 of 47 n-type ones, and in wide gaps the limits can be too hopeful by 0.7 eV or more."}, "notes": ["The limits are from vacancies of Mg, Zn, Sn and As; interstitial Mg, Zn, Sn and As; the antisites As on Mg, As on Zn, As on Sn, Mg on As, Zn on As, Sn on Mg, Sn on Zn, Mg on Sn, Zn on Sn and Sn on As. Net charges are in brackets, with any spin. With its electrons paired, each is taken at its usual charges, or, if it has none, at growing charges of both signs, up to one that is too great for it, and beyond 4 only as far as its ions' full charges lead. Unpaired electrons are tried where one of those states has a level for them. A listed state needn't be the defect's stable one anywhere in the gap, and at a high charge may include carriers that the host traps beside it. The supercell has 48 atoms, and its images lie 11.1 Å apart. There, at one mean-value k-point, away from Γ, VASP relaxed 94 defect structures with PBEsol, and then, with r²SCAN+rVV10, each defect's best at each charge that it held. A relaxation stops, often at its first step in the second functional, once it is predicted to gain under 4 meV more in the first or 8 meV in the second, and that gain is counted. One that runs out of steps may have up to 50 meV left. The size correction (after Kumagai and Oba) uses a static permittivity of 13.6 to 14.1 by axis.", "A limit is the Fermi level at which the first of these native defects costs nothing, and says nothing of whether a dopant dissolves or is shallow."], "caution": "Some of these results are doubtful; see the notes after them.", "values": {"host_band_gap_eV": 0.97, "p_type_limit_above_valence_band_eV": 0.27, "n_type_limit_below_conduction_band_eV": -0.3, "growth_for_these_limits": "the best for each doping"}, "structure": {"cell": {"a": 5.942, "c": 11.848}, "sites": [["Mg", "2a", 0, 0, 0], ["Zn", "2c", 0, 0.5, 0.25], ["Sn", "2b", 0, 0, 0.5], ["Sn", "2d", 0, 0.5, 0.75], ["As", "8g", 0.2376, 0.2593, 0.1288]], "relaxed_in": "r²SCAN+rVV10", "starting_structure": "a calculated one from the Open Quantum Materials Database"}, "ground_state": {"method": "r²SCAN+rVV10", "program": "our DFT code", "energy_above_hull_meV_per_atom": 8, "magnetic_order": "none"}, "notes_on_the_results": {"notes": ["Aligned by the mean electrostatic potential, HSE06's valence-band top lies 0.18 eV below r²SCAN+rVV10's, and its conduction-band bottom 0.17 eV above r²SCAN+rVV10's, whose gap is 0.62 eV with the supercell's settings. These values leave out spin–orbit coupling, which narrows the ground state's gap by 0.08 eV. The chemical potentials are bounded by the crystal's competing phases, calculated in our DFT code with r²SCAN+rVV10 at 0 K. Any lower form of its own formula is ignored. These energies put the crystal 8 meV per atom above its competing phases of other formulas, which is within the functional's error, so it is taken as level with them, which narrows the chemical potentials' range or fixes them.", "p-type limit: 0.27 eV, counted from the valence-band top into the gap. With the Fermi level there, Sn on Mg (2+) costs nothing. By HSE06's edges that is too near the edge to tell whether p-type doping is hindered. This is with chemical potentials, counted from the elements at 0 K, of −1.26 eV for Mg, −0.65 eV for Zn, −0.22 eV for Sn and −0.06 eV for As, in equilibrium with solid MgSnAs₂ from the Materials Project, solid ZnSnAs₂ from the Materials Project, solid Mg₃As₂ from the Materials Project and solid MgAs₄ from the Materials Project.", "In that growth, with the Fermi level at the valence-band top, the formation energies, in the order in which the donors would pin it, are −0.53 eV for Sn on Mg (2+), −0.45 eV for Sn on Zn (2+), 0.43 eV for interstitial Mg (2+), 0.83 eV for As on Mg (3+), 1.03 eV for As on Zn (3+), 0.76 eV for As on Mg (2+, spin 1/2), 0.82 eV for As on Zn (2+, spin 1/2), 0.91 eV for interstitial Zn (2+), 0.45 eV for As on Sn (+), 0.50 eV for Sn on Zn (+, spin 1/2), 2.18 eV for interstitial As (3+), 0.73 eV for Sn on Mg (+, spin 1/2), 2.58 eV for Mg on As (3+), 3.46 eV for interstitial Sn (4+), 1.86 eV for interstitial As (2+, spin 1/2), 2.79 eV for interstitial Sn (3+, spin 1/2), 0.97 eV for As on Zn (+), 3.10 eV for Zn on As (3+), 1.04 eV for As on Mg (+), 2.20 eV for interstitial Sn (2+), 2.34 eV for Zn on As (2+, spin 1/2), 2.39 eV for Mg on As (2+, spin 1/2), 1.49 eV for the As vacancy (+), 1.52 eV for interstitial Mg (+, spin 1/2), 1.68 eV for interstitial Zn (+, spin 1/2), 1.71 eV for interstitial As (+), 2.17 eV for Zn on As (+), 2.50 eV for Mg on As (+) and 3.03 eV for interstitial Sn (+, spin 1/2). Where a defect costs more at a greater charge, by these energies it never takes that charge with the Fermi level in the gap. Sn on Mg (2+) has 4 As at 2.64 Å, where Mg had 4 As at 2.59 Å.", "n-type limit: −0.30 eV, counted from the conduction-band bottom into the gap, and so inside the band. Only with the Fermi level there would Mg on Sn (2−) cost nothing. By HSE06's edges that is too near the edge to tell whether n-type doping is hindered. This is with chemical potentials, counted from the elements at 0 K, of −1.40 eV for Mg, −0.79 eV for Zn, −0.15 eV for Sn and −0.03 eV for As, in equilibrium with solid MgSnAs₂ from the Materials Project, solid ZnSnAs₂ from the Materials Project, solid SnAs from the Materials Project and solid SnAs₃ (structure by analogy).", "In that growth, with the Fermi level at the conduction-band bottom, the formation energies, in the order in which the acceptors would pin it, are 0.60 eV for Mg on Sn (2−), 0.65 eV for the Zn vacancy (2−), 0.66 eV for Zn on Sn (2−), 0.81 eV for the Mg vacancy (2−), 3.26 eV for the Sn vacancy (4−), 2.93 eV for the Sn vacancy (3−, spin 1/2), 3.37 eV for the As vacancy (3−), 1.25 eV for Mg on Sn (−, spin 1/2), 1.28 eV for Zn on Sn (−, spin 1/2), 4.04 eV for Zn on As (3−), 1.42 eV for Sn on As (−), 1.43 eV for the As vacancy (−), 4.58 eV for interstitial As (3−), 5.10 eV for Mg on As (3−), 3.55 eV for Zn on As (2−, spin 1/2), 3.86 eV for interstitial As (2−, spin 1/2), 2.15 eV for interstitial As (−), 4.59 eV for Mg on As (2−, spin 1/2), 2.89 eV for Zn on As (−) and 3.85 eV for Mg on As (−). Where a defect costs more at a greater charge, by these energies it never takes that charge with the Fermi level in the gap. Mg on Sn (2−) has 4 As at 2.57 Å, where Sn had 4 As at 2.62 Å.", "The As vacancy (3+), the As vacancy (2+), Mg on As (5+), Mg on As (4+), Zn on As (5+) and Zn on As (4+) are left out, since each doesn't hold that charge here, and takes electrons from the valence band or from distant atoms. The As vacancy (2−) is left out, since it doesn't hold that charge here, and gives electrons to the conduction band or to distant atoms. Whether a defect holds a charge was tested only in PBEsol or r²SCAN, so a state that is left out might be held with the Fermi level between r²SCAN's band edge and HSE06's. The n-type limit lies beyond r²SCAN's own band edge, so such a state could pin the Fermi level sooner. A hole or an electron in a wide orbital that is made of a band's own states is taken to move with that band's edge from r²SCAN to HSE06. The formation energies above include that change, which is 0.36 eV for interstitial Sn (4+), 0.18 eV for interstitial Sn (3+, spin 1/2), 0.36 eV for Zn on As (3+), 0.17 eV for Sn on Mg (+, spin 1/2), 0.34 eV for the As vacancy (3−), 0.18 eV for Mg on Sn (−, spin 1/2), 0.17 eV for Zn on As (2−, spin 1/2) and 0.18 eV for Zn on Sn (−, spin 1/2).", "The remaining notes are on the crystal's structure and ground state.", "At its size, the gap in r²SCAN+rVV10 is typically 20 to 40% too narrow, by our tests, and can be under half the real one."]}, "run_times": {"this_property": ["Our DFT code, r²SCAN single point, 2 runs (8 atoms): 8 s (4×4×4 k-mesh) and 13 s (200 k-points) on 4 vCPUs.", "Our DFT code, r²SCAN single point with band energies, 3 runs (8 atoms): from 9 s (5×5×5 k-mesh, bands at 4 k-points) to 29 s (128 k-points, bands at 97 k-points) on 4 vCPUs (AMD EPYC), summing to 49 s.", "Our DFT code, HSE06 single point with band energies (8 atoms, 75 k-points, bands at 1 k-point): 51 s on 16 vCPUs (AMD EPYC).", "Our DFT code, r²SCAN DFPT Γ-point phonons, permittivity and Born charges with their ground state (8 atoms, 200 k-points, further k-points of its own for the field's response): 2.3 min on 16 vCPUs (AMD EPYC).", "pydefect, finite-size charge corrections, 144 runs: 2 to 4 s each on 4 vCPUs, summing to 5.3 min.", "Its runs, timed or not, include those on the perfect crystal, and any on an element, but not those behind its hull of competing phases."]}}